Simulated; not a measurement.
{"formula": "Ti5Si3C", "space_group": "P6_3/mcm", "property": "plasma frequency and Fermi velocity", "method": {"name": "r²SCAN", "program": "The DFT code and BoltzTraP2 26.3.1", "known_error": "In our tests on 28 metals, its plasma frequencies missed the measured ones by 13% in the median and were mostly too high, most of all in the magnets Fe and FeSn, at 1.7 and 2.6 times the measured."}, "notes": ["BoltzTraP2 interpolated the bands from 468 irreducible k-points. The sums over the Fermi surface are at 300 K, without spin–orbit coupling. The plasma frequency is Drude's, unscreened. All electrons are taken to have one mean free path λ, which isn't calculated. Correlations that make electrons heavier are left out."], "structure": {"cell": {"a": 7.448, "c": 5.16}, "sites": [["Ti", "4d", "1/3", "2/3", 0], ["Ti", "6g", 0.2312, 0, 0.25], ["Si", "6g", 0.5932, 0, 0.25], ["C", "2b", 0, 0, 0]], "relaxed_in": "r²SCAN", "starting_structure": "a calculated one from the Materials Project"}, "values": {"plasma_frequency_eV": 3.14, "rms_fermi_velocity_1e5_m_per_s": 3.06, "resistivity_times_mean_free_path_1e-16_ohm_m2": 15.9, "lowest_plasma_frequency_eV": 2.62, "highest_plasma_frequency_eV": 3.97, "resistivity_times_mean_free_path_along_best_axis_1e-16_ohm_m2": 10.7, "resistivity_times_mean_free_path_along_worst_axis_1e-16_ohm_m2": 21.1}, "ground_state": {"method": "r²SCAN", "program": "dft", "energy_above_hull_meV_per_atom": 0, "magnetic_order": "none"}, "notes_on_the_results": {"notes": ["The plasma frequency is 2.62 eV in the ab plane and 3.97 along c, with a root mean square of 3.14. On their own k-mesh, these sums have 0.56 states per eV and atom at the Fermi level.", "The resistivity times λ is 21.1 × 10⁻¹⁶ Ω m² in the ab plane and 10.7 along c, with a harmonic mean of 15.9."]}, "run_times": {"this_property": ["r²SCAN single point with band energies, 7 runs (18 atoms, 216 k-points): from 7 s (bands at 84 k-points) to 26 s (bands at 320 k-points) on 16 vCPUs, summing to 2.3 min.", "BoltzTraP2, band interpolation and Boltzmann transport, 4 runs (18 atoms): from 5 s (8 bands, 40 irreducible k-points) to 7 s (9 bands, 468 irreducible k-points) on 4 vCPUs (AMD EPYC), summing to 23 s.", "Together these used 38 vCPU-minutes."]}}